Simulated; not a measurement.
{"formula": "SrAg2Au", "space_group": "R3m", "property": "Bader charges", "method": {"name": "r²SCAN, with Bader's analysis of the density", "program": "our DFT code", "known_error": "In our tests on over 100 crystals, our DFT code's and VASP's mean charges of an element differed by 0.01 e in the median, and by about 0.3 e at most, in perchlorates, where our DFT code's match a calculation with all the electrons."}, "notes": ["Sites are numbered by element in the order of the structure's list, and are given only where an element's atoms differ by 0.05 e or more.", "A Bader charge is not an oxidation state: in a salt it's usually smaller, and in an alloy it also counts how the atoms share the space.", "Our own script averages the atoms' charges, and gives any maximum of the density on a bond between two like atoms of a non-metal or metalloid to those atoms.", "Electrons between the atoms, as in an electride, count as an atom's unless the density has a maximum there.", "The values leave out spin–orbit coupling."], "values": {"mean_charges_e": {"Sr": 1.44, "Ag": -0.28, "Au": -0.88}, "charges_of_unlike_sites_e": {"Ag1": -0.4, "Ag2": -0.16}, "mean_basin_volumes_Å3": {"Sr": 20.4, "Ag": 24.3, "Au": 29.5}}, "structure": {"cell": {"a": 4.704, "c": 15.396}, "sites": [["Sr", "3a", 0, 0, 0], ["Ag", "3a", 0, 0, 0.2048], ["Ag", "3a", 0, 0, 0.501], ["Au", "3a", 0, 0, 0.7915]], "relaxed_in": "r²SCAN", "starting_structure": "a calculated one from the Alexandria database"}, "ground_state": {"method": "r²SCAN", "program": "our DFT code", "energy_above_hull_meV_per_atom": 71, "magnetic_order": "none"}, "run_times": {"this_property": ["Our DFT code, r²SCAN single point with Bader charges (4 atoms, 2,646 k-points): 23 s on 4 vCPUs (AMD EPYC)."]}}